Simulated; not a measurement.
{"formula": "SrB6", "space_group": "Pm-3m", "property": "relaxed structure and ground state", "method": {"name": "r²SCAN", "program": "ABINIT 10.8.3", "in_general": "The crystal is relaxed with density functional theory in ABINIT, a plane-wave PAW code, using r²SCAN, a meta-GGA functional, with spin. DFT starts from a learned potential's guess (PET-MAD or PET-OMat) where that lies near the starting structure, and from the starting structure too where the guess goes far. A few collinear magnetic orders are tried wherever a moment survives, and the relaxation keeps the starting symmetry unless such an order lowers it. All this is at 0 K, for perfectly ordered crystals, without zero-point energy, spin–orbit coupling, a Hubbard U or long-range dispersion forces. ABINIT's PAW files are the JTH set, which was made with PBE."}, "values": {"volume_Å3_per_atom": 10.5, "density_g_per_cm3": 3.44, "formation_energy_eV_per_atom": -0.528, "band_gap_eV": 0.0, "magnetic_order": "none"}, "structure": {"cell": {"a": 4.189}, "sites": [["Sr", "1a", 0, 0, 0], ["B", "6f", 0.2031, 0.5, 0.5]], "relaxed_in": "r²SCAN", "starting_structure": "a measured one from the Crystallography Open Database", "before_relaxation": {"space_group": "Pm-3m", "cell": {"a": 4.19}, "sites": [["Sr", "1a", 0, 0, 0], ["B", "6f", 0.207, 0.5, 0.5]]}}, "measured": ["Measured at an unlisted temperature: a = 4.190 Å (Wyckoff, The Structure of Crystals, supplement to the second edition, 1935; COD 5910016). Cells that old were often given in kX units, and so may be 0.2% too short. The relaxed volume is 0.1% smaller. In the measured cell, the relaxed fractional coordinates put every atom within 0.02 Å of its measured place."], "notes_on_the_results": {"notes": ["Relaxed SrB₆: space group Pm-3m, 7 atoms in the primitive cell, 10.50 Å³ per atom, 3.44 g/cm³", "Neighbours: Sr has 24 B at 3.08 Å. B has 5 B (1 at 1.70 and 4 at 1.76 Å) and 4 Sr at 3.08 Å.", "Formation energy: −0.528 eV per atom, from fcc Sr (space group Fm-3m, ferromagnetic in r²SCAN, unlike the real metal; the moments lower it by about 8 meV per atom) and α-rhombohedral B (space group R-3m).", "Magnetism: no moments survive from a start with parallel spins.", "Band gap (r²SCAN): none, or under 0.05 eV, as the valence and conduction bands touch or nearly do. They are at most 0.01 eV apart, and the search goes no further. The density of states at the Fermi level, averaged over about 0.1 eV, is under 0.02 per eV per atom."]}, "run_times": {"this_calculation": ["The learned potential PET-MAD, first guess at the structure, which DFT may not use (7 atoms): 11 s on 4 vCPUs (Intel Xeon).", "ABINIT, r²SCAN single point, 2 runs (7 atoms): 33 s (54 k-points, spin-polarised, light settings) and 40 s (686 k-points) on 16 vCPUs (AMD EPYC).", "The learned potential PET-OMat, finite-difference Hessian to precondition DFT's relaxation, 2 runs (7 atoms): 10 to 11 s each on 4 vCPUs (AMD EPYC).", "ABINIT, r²SCAN relaxation, 2 runs (7 atoms, 2 steps): 41 s (128 k-points) and 46 s (256 k-points) on 16 vCPUs (AMD EPYC).", "ABINIT, r²SCAN single point with band energies (7 atoms, 500 k-points, bands at 289 k-points): 74 s on 16 vCPUs (AMD EPYC).", "Together these used 65 vCPU-minutes."]}}